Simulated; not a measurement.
{"formula": "CsRbGd2S4", "space_group": "P-6m2", "property": "band gap", "method": {"name": "HSE06, without phonons or spin–orbit coupling", "program": "dft", "known_error": "In our tests on 150 semiconductors to which it gave 1 to 4 eV, HSE06 missed the measured gap by 0.3 eV on average, and was up to about 1 eV too narrow in ionic ones."}, "notes": ["Whether the gap is direct is judged in the zone of the magnetic cell, which is twice as large as the crystal's primitive cell and folds its bands.", "HSE06 with spin–orbit coupling isn't set up here for magnets.", "The remaining notes are on the crystal's structure and ground state.", "r²SCAN+rVV10 can choose the wrong magnetic order, or give one to a crystal that really has none."], "structure": {"cell": {"a": 4.094, "c": 15.633}, "sites": [["Cs", "1a", 0, 0, 0], ["Rb", "1d", "1/3", "2/3", 0.5], ["Gd", "2i", "2/3", "1/3", 0.2566], ["S", "2g", 0, 0, 0.3516], ["S", "2h", "1/3", "2/3", 0.1616]], "relaxed_in": "r²SCAN+rVV10", "starting_structure": "a calculated one from the Open Quantum Materials Database"}, "values": {"band_gap_eV": 3.19, "gap_type": "direct", "least_direct_gap_eV": 3.19, "band_gap_with_spin_orbit_eV": null}, "ground_state": {"method": "r²SCAN+rVV10", "program": "dft", "energy_above_hull_meV_per_atom": 0, "band_gap_eV": 2.6, "magnetic_order": "antiferromagnetic"}, "run_times": {"this_property": ["HSE06 single point with band energies (16 atoms, 20 k-points, bands at 5 k-points, spin-polarised): 2.4 min on 16 vCPUs (Intel Xeon)."]}}